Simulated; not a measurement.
{"formula": "Cs3NaZn2Cl8", "space_group": "P-3m1", "property": "orbital make-up of the electronic states", "method": {"name": "r²SCAN+rVV10, with Löwdin's projections of the states", "program": "our DFT code", "known_error": "In our tests on 61 crystals, our DFT code and VASP agreed within 0.05 eV on a centre and 1 point on a share nine times in ten, but another choice of orbitals often changes a share by 10 to 60% of itself, and typically moves a centre by 0.1 eV, or by 0.3 for an early metal's d and 0.7 for a metal's p."}, "notes": ["Our DFT code projects the states on free atoms' orbitals, made orthogonal by Löwdin's method, and our own script averages over energy, so counts and shares are approximate.", "A shell's centre is the mean energy of the middle 80% of its filled states, over all its element's atoms, and its marks are the means around their 10% and 90% points. Its count includes its share of the bonds, so a formally empty shell has one too.", "In our tests against measurement (in arXiv:1505.05245 and arXiv:2007.11150), r²SCAN put the d states of Zn and Cd 1.6 to 3.2 eV too high.", "Energies are from the valence-band top, and states are counted down to −17 eV. A shell may have gaps between its marks, so its centre is a mean and needn't be a level. Weight in a distant band can pull a mark far out, and the centre too.", "The shares of the highest filled and the lowest empty state are means over any states that are degenerate with them. Those within 0.3 eV can differ, since a flatter band nearby can outweigh that state.", "The empty d shell of Cs isn't projected on, so the other atoms' shares take in part of that weight.", "These states are calculated without spin–orbit coupling, which would split Cs 5p.", "The remaining notes are on the crystal's structure and ground state.", "The gap of a halide in r²SCAN+rVV10 is typically 25 to 35% too narrow, by our tests."], "caution": "Some of these results are doubtful; see the notes after them.", "values": {"filled_shells": {"Cs 5p": {"electrons_per_atom": 6.0, "centre_eV": -5.92, "lower_mark_eV": -6.1, "upper_mark_eV": -5.7}, "Zn 3d": {"electrons_per_atom": 10.0, "centre_eV": -4.68, "lower_mark_eV": -4.8, "upper_mark_eV": -3.3}, "Cl 3p": {"electrons_per_atom": 5.7, "centre_eV": -1.06, "lower_mark_eV": -3.1, "upper_mark_eV": -0.3}}, "shares_within_0.3_eV_of_the_valence_band_top_percent": {"Cl 3p": 95, "Zn 3d": 4, "the rest": 1}, "shares_within_0.3_eV_of_the_conduction_band_bottom_percent": {"Cl 3p": 9, "the rest": 91}, "shares_of_the_highest_filled_state_percent": {"Cl 3p": 94, "Zn 3d": 5, "the rest": 1}, "shares_of_the_lowest_empty_state_percent": {"Cl 3p": 7, "the rest": 93}}, "structure": {"cell": {"a": 7.221, "c": 9.43}, "sites": [["Cs", "1a", 0, 0, 0], ["Cs", "2d", "1/3", "2/3", 0.368], ["Na", "1b", 0, 0, 0.5], ["Zn", "2d", "1/3", "2/3", 0.7844], ["Cl", "2d", "1/3", "2/3", 0.0176], ["Cl", "6i", 0.1672, 0.8328, 0.6852]], "relaxed_in": "r²SCAN+rVV10", "starting_structure": "a calculated one from the Alexandria database"}, "ground_state": {"method": "r²SCAN+rVV10", "program": "our DFT code", "energy_above_hull_meV_per_atom": 9, "magnetic_order": "none"}, "notes_on_the_results": {"notes": ["The highest energy at which Cs 5p holds most of the states is −5.79 eV, and the next band begins 0.90 eV above that.", "The rest of the states lies in shells that aren't named, such as most elements' outer s, or in no orbital, as between the atoms. At the conduction-band bottom it is so large that the named shells are a poor description. Most metals' empty p shells aren't projected on, so their neighbours' counts and shares take in part of that weight."]}, "run_times": {"this_property": ["Our DFT code, r²SCAN+rVV10 single point with density of states (14 atoms, 48 k-points, 486-point k-mesh for the density of states): 24 s on 16 vCPUs (Intel Xeon)."]}}